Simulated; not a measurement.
{"formula": "FePt3O8", "space_group": "P6_3mc", "property": "orbital make-up of the electronic states", "method": {"name": "r²SCAN, with Löwdin's projections of the states", "program": "our DFT code", "known_error": "In our tests on 61 crystals, our DFT code and VASP agreed within 0.05 eV on a centre and 1 point on a share nine times in ten, but another choice of orbitals often changes a share by 10 to 60% of itself, and typically moves a centre by 0.1 eV, or by 0.3 for an early metal's d and 0.7 for a metal's p."}, "notes": ["Our DFT code projects the states on free atoms' orbitals, made orthogonal by Löwdin's method, and our own script averages over energy, so counts and shares are approximate.", "A shell's centre is the mean energy of the middle 80% of its filled states, over all its element's atoms, and its marks are the means around their 10% and 90% points. Its count includes its share of the bonds, so a formally empty shell has one too.", "What a shell has below the lowest energy that is counted, as in the 2s bands of N, O and F, is left out, so its count can be short.", "Energies are from the Fermi level, and states are counted down to −12 eV. A shell may have gaps between its marks, so its centre is a mean and needn't be a level. Weight in a distant band can pull a mark far out, and the centre too.", "Densities of states are of both spins, and are converged to about 5%, except beside narrow peaks and in dips. Those at the Fermi level are averaged over about 0.1 eV, so beside a steep edge they take in its tail.", "The rest of the states lies in shells that aren't named, such as most elements' outer s, or in no orbital, as between the atoms. Most metals' empty p shells aren't projected on, so their neighbours' counts and shares take in part of that weight.", "These states are calculated without spin–orbit coupling, which would split Pt 5d.", "The remaining notes are on the crystal's structure and ground state.", "Without a U, r²SCAN can turn an insulating oxide or halide with moments into a metal.", "r²SCAN can give a metal moments that are too large, or that the real one lacks, and can choose the wrong order."], "caution": "The crystal's structure or ground state is in some doubt; see the notes after the results.", "structure": {"cell": {"a": 6.112, "c": 8.683}, "sites": [["Fe", "2b", "1/3", "2/3", 0], ["Pt", "6c", 0.1678, 0.8322, 0.2964], ["O", "2a", 0, 0, 0.1852], ["O", "2b", "1/3", "2/3", 0.4096], ["O", "6c", 0.1625, 0.8375, 0.9113], ["O", "6c", 0.4769, 0.5231, 0.1676]], "relaxed_in": "r²SCAN", "starting_structure": "a calculated one from the Alexandria database"}, "values": {"filled_shells": {"Fe 3d": {"electrons_per_atom": 5.8, "centre_eV": -4.46, "lower_mark_eV": -6.8, "upper_mark_eV": -1.4}, "Pt 5d": {"electrons_per_atom": 7.5, "centre_eV": -4.09, "lower_mark_eV": -7.4, "upper_mark_eV": -0.9}, "O 2p": {"electrons_per_atom": 4.8, "centre_eV": -4.04, "lower_mark_eV": -7.2, "upper_mark_eV": -1.0}}, "states_at_the_fermi_level_per_eV_per_atom": 0.18, "mean_states_per_eV_per_atom_in_ranges_from_the_fermi_level": {"−1.5 to 0 eV": 0.67, "−0.3 to 0 eV": 0.28, "0 to 0.3 eV": 0.22, "0 to 1.5 eV": 0.19}, "shares_at_the_fermi_level_percent": {"O 2p": 59, "Pt 5d": 30, "Fe 3d": 8, "the rest": 3}, "states_at_the_fermi_level_per_eV_per_atom_of_its_element": {"Fe 3d": 0.17, "Pt 5d": 0.22, "O 2p": 0.16}}, "ground_state": {"method": "r²SCAN", "program": "our DFT code", "energy_above_hull_meV_per_atom": 94, "magnetic_order": "ferromagnetic"}, "notes_on_the_results": {"notes": ["Within 1.5 eV of the Fermi level the density of states, per eV and atom and averaged over about 0.1 eV, is highest (0.96) at −0.80 eV. Unaveraged, it is under 0.002, as in a gap or a very light band, from about +0.43 to +1.18 eV.", "The remaining notes are on the crystal's structure and ground state.", "The Fe ions lie on a symmetry axis and, by a rough count from the net moment, may have their d level partly filled. Uniform strains that split it led to no clearly lower state, but no run started from a Jahn–Teller distortion that alternates from ion to ion. So r²SCAN could have missed a gap that needs such a distortion, or an order of the orbitals or charges."]}, "run_times": {"this_property": ["Our DFT code, r²SCAN single point with density of states (24 atoms, 196 k-points, 1,352-point k-mesh for the density of states, spin-polarised): 2.2 min on 16 vCPUs (AMD EPYC)."]}}